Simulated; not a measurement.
{"formula": "AsI3", "space_group": "R-3", "property": "relaxed structure and ground state", "method": {"name": "BLYP", "program": "dft", "in_general": "The crystal is relaxed with density functional theory in a plane-wave PAW code, using BLYP, a GGA functional, with spin. DFT starts from a learned potential's guess (PET-MAD or PET-OMat) where that lies near the starting structure, and from the starting structure too where the guess goes far. A few collinear magnetic orders are tried wherever a moment survives, and the relaxation keeps the starting symmetry unless such an order lowers it. All this is at 0 K, for perfectly ordered crystals, without zero-point energy, spin–orbit coupling, a Hubbard U or long-range dispersion forces.", "caveats": ["Spin–orbit coupling, which is left out, may narrow this gap. In our tests on 207 iodides, pooled over methods from PBE and r²SCAN to hybrids and G₀W₀, it took 0.2 eV off the gap in the median, and up to 0.5."]}, "caution": "Some of these results are doubtful; see the notes after them.", "values": {"volume_Å3_per_atom": 189.67, "density_g_per_cm3": 1.0, "formation_energy_eV_per_atom": -0.22, "band_gap_eV": 2.39, "least_direct_gap_eV": 2.39, "magnetic_order": "none"}, "structure": {"cell": {"a": 11.58, "c": 39.198}, "sites": [["As", "6c", 0, 0, 0.2215], ["I", "18f", -0.016, 0.1974, 0.7502]], "relaxed_in": "BLYP", "starting_structure": "a measured one from the Crystallography Open Database", "before_relaxation": {"space_group": "R-3", "cell": {"a": 7.208, "c": 21.436}, "sites": [["As", "6c", 0, 0, 0.1985], ["I", "18f", 0, 0.3182, 0.7489]]}}, "measured": ["The calculation began from the structure of COD 9008097 (Trotter, Zeitschrift für Kristallographie 121, 81, 1965)."], "notes_on_the_results": {"notes": ["Relaxed AsI₃: space group R-3, 8 atoms in the primitive cell, 189.67 Å³ per atom, 1.00 g/cm³", "Neighbours: As has 3 I at 2.63 Å [AsI₃ trigonal pyramid]. I has 1 As at 2.63 Å.", "The strongest bonds, judged by their lengths, form separate AsI₃ groups, and the shortest contact between those is I–I at 7.29 Å.", "DFT ends in this structure from a learned potential's guess, which lay near the starting structure.", "Formation energy: −0.220 eV per atom, from grey As (space group R-3m) and solid I₂ (space group Cmce).", "Magnetism: no moments survive from a start with parallel spins.", "Band gap (BLYP): 2.39 eV, direct, at Γ. The valence bands are as high at the zone-boundary point k = (0, 0.5, 1), to within 0.01 eV. Spin–orbit coupling, which is left out, may narrow this gap. In our tests on 207 iodides, pooled over methods from PBE and r²SCAN to hybrids and G₀W₀, it took 0.2 eV off the gap in the median, and up to 0.5. Here k is in the reciprocal axes of the conventional cell."], "on_the_method": {"caveats": ["Its layers, chains or molecules are all but unbound in this functional, so its volume probably depends on where the relaxation stopped."]}}, "run_times": {"this_calculation": ["BLYP single point (8 atoms, 32 k-points, spin-polarised): 6 s on 4 vCPUs (AMD EPYC).", "BLYP relaxation, unconverged (8 atoms, 32 k-points, 30 steps): 2.4 min on 4 vCPUs (AMD EPYC).", "BLYP relaxation, 2 runs (8 atoms): 18 s (2×2×2 k-mesh, 2 steps) and 84 s (16 k-points, 13 steps) on 4 vCPUs (AMD EPYC).", "BLYP relaxation (8 atoms, 36 k-points, 10 steps): 38 s on 16 vCPUs (AMD EPYC).", "BLYP single point with band energies, 2 runs (8 atoms, 2×2×2 k-mesh): 30 s (bands at 18 k-points) and 36 s (bands at 26 k-points) on 4 vCPUs (AMD EPYC).", "Together these used 31 vCPU-minutes."]}}